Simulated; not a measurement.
{"formula": "Sc3PdPtIn3", "space_group": "P-6", "property": "optical response and colour of a metal", "method": {"name": "r²SCAN", "program": "dft", "known_error": "In our tests on 21 metals, its reflectance near 633 nm missed the measured one by 4 percentage points in the median, but by 19 to 28 in copper, TiN and AuAl₂, and in an earlier test by 38 in VN."}, "notes": ["The spectrum is that of independent particles, without local fields or spin–orbit coupling. The free electrons' damping isn't calculated, but taken as 0.1 eV. The transitions between bands are smeared by 0.1 eV, and their lifetimes, which would smooth peaks and dips, are left out.", "A reflectance is a flat surface's at normal incidence, and the colour is that of its mirror reflection in daylight. They and ε are means over polarisations. The film is free-standing and has that mean ε, and the sunlight is AM1.5G. The sphere is far smaller than the wavelength, and a value for a range is a mean over photon energy.", "The lowest plasmon is taken as the first energy at which ε₁ rises through zero with an ε₂ under 2, or under 5 if that zero is sharp. The strongest peak of energy loss can lie far higher. Over 8 eV ε₁ often grazes zero, so the plasmon can be many eV wide, and another zero could have counted. Its energy hasn't been tested against measurement."], "values": {"unscreened_plasma_energy_of_free_electrons_eV": 3.92, "least_unscreened_plasma_energy_over_polarisations_eV": 2.94, "polarisation_of_plasmon_and_onset": "along c", "lowest_plasmon_eV": 12.36, "interband_onset_eV": null, "reflectance_percent": {"450 nm": 47, "550 nm": 55, "633 nm": 60, "650 nm": 61}, "permittivity_at_633_nm": {"ε1": -6.0, "ε2": 18}, "interband_ε2": {"0.5 eV": 51, "0.75 eV": 34, "1 eV": 43, "1.25 eV": 39, "1.5 eV": 29, "2 eV": 17, "3 eV": 13, "5 eV": 8.3}, "plasmonic_quality_−ε1/ε2_at_633_nm": 0.33, "colour_CIELAB": {"L*": 79, "a*": 1, "b*": 8, "C*": 8}, "sunlight_absorbed_by_an_opaque_piece_percent": 39, "daylight_through_a_10_nm_film_percent": 27, "width_of_hyperbolic_range_eV": 0.0, "absorption_of_a_small_sphere_in_water_um2_per_um3": {"400 to 700 nm": 18, "700 to 1350 nm": 4.1}, "mean_interband_ε2_from_800_to_2500_nm": 38}, "structure": {"cell": {"a": 7.468, "c": 3.36}, "sites": [["Sc", "3j", 0.0897, 0.3409, 0], ["Pd", "1b", 0, 0, 0.5], ["Pt", "1d", "1/3", "2/3", 0.5], ["In", "3k", 0.4287, 0.3275, 0.5]], "relaxed_in": "r²SCAN", "starting_structure": "a calculated one from the Open Quantum Materials Database"}, "ground_state": {"method": "r²SCAN", "program": "dft", "energy_above_hull_meV_per_atom": 0, "magnetic_order": "none"}, "notes_on_the_results": {"notes": ["The free electrons' plasma energy is 3.92 eV (2.9 across c and 5.4 along c). The plasmon is given for light polarised along c, where the crystal conducts best. That polarisation's ε₁ first rises through zero at 2.62 eV, but with an ε₂ of 10 that is too damped to count as a plasmon. The lowest zero that is sharp, or has little loss, is the plasmon at 12.36 eV.", "For light polarised along c, the ε₂ of the transitions between bands is already over 1 at 0.3 eV, the lowest energy that is looked at, so no onset is given. A clear window, in which it stays under 1 just above the plasmon, is looked for only where the plasmon lies under 5 eV.", "The absorption of a small sphere of it in water has no strong, clear peak between 0.5 and 5 eV, but rises to 66 μm² per μm³ by 5 eV. The sphere's plasmon needs ε₁ near −3.5 and a small ε₂.", "From 2.62 eV to 3.57 eV, ε₁ is negative for one polarisation and positive for another, and that is the widest of several such stretches. But to count as hyperbolic it has to be larger in size than ε₂ in both, and no such range is 0.05 eV wide. Within that stretch it comes nearest at 3.12 eV, where ε is −1.6 + 13i across c and 1.3 + 12i along c."]}, "run_times": {"this_property": ["r²SCAN single point with independent-particle optics (8 atoms, 468 k-points, 72 empty bands, k·p interpolation between the k-points): 30 min on 4 vCPUs (AMD EPYC)."]}}